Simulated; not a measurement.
{"formula": "Ca2Ir5Ga4", "space_group": "Fmmm", "property": "optical response and colour of a metal", "method": {"name": "r²SCAN", "program": "dft", "known_error": "In our tests on 21 metals, its reflectance near 633 nm missed the measured one by 4 percentage points in the median, but by 19 to 28 in copper, TiN and AuAl₂, and in an earlier test by 38 in VN."}, "notes": ["The spectrum is that of independent particles, without local fields or spin–orbit coupling. The free electrons' damping isn't calculated, but taken as 0.1 eV. The transitions between bands are smeared by 0.1 eV, and their lifetimes, which would smooth peaks and dips, are left out.", "A reflectance is a flat surface's at normal incidence, and the colour is that of its mirror reflection in daylight. They and ε are means over polarisations. The film is free-standing and has that mean ε, and the sunlight is AM1.5G. The sphere is far smaller than the wavelength, and a value for a range is a mean over photon energy.", "The lowest plasmon is taken as the first energy at which ε₁ rises through zero with an ε₂ under 2, or under 5 if that zero is sharp. The strongest peak of energy loss can lie far higher. Over 8 eV ε₁ often grazes zero, so the plasmon can be many eV wide, and another zero could have counted. Its energy hasn't been tested against measurement."], "values": {"unscreened_plasma_energy_of_free_electrons_eV": 3.22, "least_unscreened_plasma_energy_over_polarisations_eV": 1.87, "polarisation_of_plasmon_and_onset": "along c", "lowest_plasmon_eV": 14.04, "interband_onset_eV": null, "reflectance_percent": {"450 nm": 47, "550 nm": 52, "633 nm": 59, "650 nm": 60}, "permittivity_at_633_nm": {"ε1": -6.5, "ε2": 13}, "interband_ε2": {"0.5 eV": 84, "0.75 eV": 56, "1 eV": 46, "1.25 eV": 35, "1.5 eV": 22, "2 eV": 13, "3 eV": 9.3, "5 eV": 5.8}, "plasmonic_quality_−ε1/ε2_at_633_nm": 0.49, "colour_CIELAB": {"L*": 78, "a*": 3, "b*": 5, "C*": 6}, "sunlight_absorbed_by_an_opaque_piece_percent": 40, "daylight_through_a_10_nm_film_percent": 35, "width_of_hyperbolic_range_eV": 0.0, "absorption_of_a_small_sphere_in_water_um2_per_um3": {"400 to 700 nm": 21, "700 to 1350 nm": 4.8}, "mean_interband_ε2_from_800_to_2500_nm": 46}, "structure": {"cell": {"a": 5.657, "b": 9.612, "c": 14.788}, "sites": [["Ca", "8i", 0, 0, 0.3775], ["Ir", "4a", 0, 0, 0], ["Ir", "8e", 0.25, 0.25, 0], ["Ir", "8f", 0.25, 0.25, 0.25], ["Ga", "16m", 0, 0.1575, 0.131]], "relaxed_in": "r²SCAN", "starting_structure": "a calculated one from the Alexandria database"}, "ground_state": {"method": "r²SCAN", "program": "dft", "energy_above_hull_meV_per_atom": 75, "magnetic_order": "none"}, "notes_on_the_results": {"notes": ["The free electrons' plasma energy is 3.22 eV (2.5 along a, 1.9 along b and 4.6 along c). The plasmon is given for light polarised along c, where the crystal conducts best. That polarisation's ε₁ first rises through zero at 5.31 eV, but with an ε₂ of 4.7 that is too damped to count as a plasmon. With such a loss a zero counts only if its width is under a fifth of its energy, and this one's width is 1.90 eV. The lowest zero that is sharp, or has little loss, is the plasmon at 14.04 eV.", "For light polarised along c, the ε₂ of the transitions between bands is already over 1 at 0.3 eV, the lowest energy that is looked at, so no onset is given. A clear window, in which it stays under 1 just above the plasmon, is looked for only where the plasmon lies under 5 eV.", "At 633 nm, by axis, ε is −4.9 + 12i along a, 0.85 + 14i along b and −15 + 13i along c. Depending on the polarisation, it reflects 55% along a, 46% along b and 74% along c, a contrast of 28 points.", "The absorption of a small sphere of it in water has no strong, clear peak between 0.5 and 5 eV, but rises to 56 μm² per μm³ by 5 eV. The sphere's plasmon needs ε₁ near −3.5 and a small ε₂.", "From 0.34 eV to 5.30 eV, ε₁ is negative for one polarisation and positive for another, and that is the widest of several such stretches. But to count as hyperbolic it has to be larger in size than ε₂ in both, and no such range is 0.05 eV wide. Within that stretch it comes nearest at 0.72 eV, where ε is −0.78 + 52i along a, 13 + 32i along b and −63 + 101i along c."]}, "run_times": {"this_property": ["r²SCAN single point with independent-particle optics (11 atoms, 300 k-points, 150-point k-mesh for the optics, 174 bands, k·p interpolation between the k-points): 4.5 min on 4 vCPUs (Intel Xeon)."]}}